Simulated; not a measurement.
{"material": "amorphous Hf₀.₈Sc₀.₂O₁.₉ on monolayer WSe₂", "family": "amorphous insulators on monolayer channels", "design": {"channel": "WSe2", "host": "Hf", "guest": "Sc", "share": 0.2, "nitrogen": 0}, "what": "one periodic stack of amorphous Hf₀.₈Sc₀.₂O₁.₉ and monolayer WSe₂, with two interfaces", "formula": "Hf32Sc8W12H8O80Se24", "method": "A stack is periodic, with one perfect trigonal prismatic sheet of 12 formula units between the two faces of a film of the insulator. The film was melted and quenched alone by the learned potential PET-MAD, with every mass set to 25 u, and four hydrogens on each face, which extra anions balance (two H₂O in an oxide). Restraints kept it within 21 Å, the anions apart, and each hydrogen on an anion near its face. That potential, with D3's dispersion, laid the sheet on the film and set the stack's height. Then r²SCAN+rVV10 relaxed its atoms for up to about eight steps at Γ, and r²SCAN at one other k-point lined up the sheet and the film's middle by the potentials at their atoms. The insulator's edges are medians over 6 cells of the glass alone, which PET-MAD quenched and r²SCAN relaxed. They are from PBE0 with 1/ε∞ of exact exchange, in one snapshot of PET-MAD's zero-point and 300 K vibrations. The sheet is cut from the 2H crystal, as r²SCAN+rVV10 relaxes that. Its edges are the free sheet's in HSE06, each moved as spin–orbit coupling moves r²SCAN's. The code is our DFT code, but for the crystal, the spin–orbit shifts and the glass's ε∞, which are VASP's.", "check_against_measurements": {"summary": "This method failed its check, against 20 barriers for holes by photoemission on MoS₂ and WS₂ of one or more layers. A change of insulator was 1.31 eV off (root mean square), where 0.5 was allowed and predicting no change gives 1.28. The values were 1.0 eV off, and the worst, one each of TiO₂ and ZnO, 2.5 eV. Three changes of channel on silica were 0.95 eV off, against 0.57. Six conduction edges by internal photoemission were from 0.4 eV too low to 1.4 eV too high. These figures are from before hydrogen was tethered to the anions in the melt. The channel's gap, which the barrier for electrons subtracts, is unchecked, as are the density, the permittivity and the bonds.", "properties": {}}, "caveats": ["The barriers rest on the dipoles of the film's faces, which the potential and the assumed amount of hydrogen set, and the standard errors leave that out. The potential feels no long-range field, and nothing keeps a film unpolarised. So a stack's barriers are for the film's middle, between faces whose own can differ by 2 eV. An insulator that is grown on a sheet may meet it quite differently, and its screening of the sheet's gap isn't included.", "A stack has a gap if r²SCAN gives it over 0.3 eV at its one k-point. The others are averaged in, and the mean is unsound if they are the majority.", "By our own rule, a cell is partly crystallised if its cations' strongest Bragg peak is over half a perfect crystal's. Glassy ones have 0.15 to 0.4 of it, and some lie between.", "The hybrid's gaps of these glasses can miss those of real films by about 2 eV either way. Silica's is 9.9 eV against a measured 8.9 (Afanas'ev and Stesmans, 2000).", "The quick quench leaves defects in some films, such as molecules of water, or silicon with under four anions."], "this_stack": {"electron_barrier_ev": 1.685, "hole_barrier_ev": 2.786, "r2scan_gap_at_one_k_point_ev": 2.3}, "mean_of_all_stacks": {"electron_barrier_ev": 1.656, "hole_barrier_ev": 2.814, "percent_with_a_gap": 100.0}, "partly_crystallised": false, "strongest_bragg_peak_of_the_cations": 0.282, "closest_pair_across_without_hydrogen": {"atoms": "Se–O", "angstrom": 3.22}, "hydrogens_on_no_anion": 0, "quench_ps": 13.8, "structure_from_learned_potential": {"lattice_angstrom": [[11.424, 0.0, 0.0], [-5.712, 9.894, 0.0], [0.0, 0.0, 25.994]], "sites_fractional": [["W", 0.1641, 0.669, 0.0566], ["Se", 0.83, 0.3359, 0.9926], ["Se", 0.8312, 0.3345, 0.1207], ["W", 0.3307, 0.0021, 0.0569], ["Se", 0.9968, 0.6682, 0.9928], ["Se", 0.9985, 0.6696, 0.1211], ["W", 0.1652, 0.169, 0.0563], ["Se", 0.83, 0.8338, 0.9928], ["Se", 0.8318, 0.8372, 0.1209], ["W", 0.3307, 0.5023, 0.0568], ["Se", 0.9974, 0.1686, 0.9924], ["Se", 0.9972, 0.1692, 0.1188], ["W", 0.4971, 0.8352, 0.0567], ["Se", 0.1651, 0.5031, 0.9923], ["Se", 0.1635, 0.502, 0.1205], ["W", 0.4951, 0.3332, 0.0579], ["Se", 0.1645, 0.0018, 0.9927], ["Se", 0.164, 0.0027, 0.1207], ["W", 0.6638, 0.6701, 0.0579], ["Se", 0.3319, 0.3358, 0.9928], ["Se", 0.3289, 0.335, 0.1211], ["W", 0.8296, 0.0009, 0.0561], ["Se", 0.4982, 0.6688, 0.993], ["Se", 0.4964, 0.6691, 0.1213], ["W", 0.6636, 0.1684, 0.0567], ["Se", 0.331, 0.8358, 0.9926], ["Se", 0.3306, 0.8353, 0.1208], ["W", 0.8325, 0.5024, 0.0576], ["Se", 0.4972, 0.169, 0.993], ["Se", 0.4972, 0.1674, 0.1213], ["W", 0.9976, 0.8354, 0.0568], ["Se", 0.6629, 0.501, 0.9961], ["Se", 0.6642, 0.502, 0.1214], ["W", 0.9977, 0.3369, 0.0561], ["Se", 0.6632, 0.0019, 0.9924], ["Se", 0.6644, 0.002, 0.1204], ["O", 0.1126, 0.5104, 0.7797], ["Hf", 0.5497, 0.1271, 0.5103], ["O", 0.3325, 0.5241, 0.7277], ["Hf", 0.5287, 0.2424, 0.3981], ["Hf", 0.0114, 0.9466, 0.6029], ["O", 0.2179, 0.7661, 0.7246], ["Hf", 0.8898, 0.1328, 0.6993], ["O", 0.8221, 0.1096, 0.3469], ["O", 0.7197, 0.5471, 0.8802], ["O", 0.4842, 0.4442, 0.651], ["Hf", 0.682, 0.8173, 0.378], ["Hf", 0.6878, 0.3958, 0.5897], ["O", 0.9179, 0.2715, 0.8542], ["O", 0.832, 0.7813, 0.4315], ["Hf", 0.2057, 0.7549, 0.6483], ["O", 0.0484, 0.5575, 0.6737], ["O", 0.1764, 0.0415, 0.555], ["Sc", 0.1283, 0.3365, 0.5003], ["O", 0.474, 0.0827, 0.3572], ["O", 0.3806, 0.7261, 0.511], ["O", 0.1235, 0.9224, 0.8682], ["O", 0.7634, 0.7647, 0.7993], ["O", 0.6304, 0.691, 0.7025], ["O", 0.7538, 0.9395, 0.7279], ["O", 0.8657, 0.2545, 0.6451], ["Hf", 0.0549, 0.415, 0.6301], ["O", 0.9648, 0.1761, 0.462], ["O", 0.5919, 0.4349, 0.4526], ["Hf", 0.6327, 0.5084, 0.7022], ["O", 0.876, 0.5433, 0.5757], ["Hf", 0.0572, 0.3149, 0.7995], ["O", 0.7061, 0.4111, 0.3671], ["Sc", 0.9497, 0.5218, 0.7456], ["Hf", 0.5847, 0.8206, 0.6662], ["O", 0.7245, 0.0037, 0.6379], ["O", 0.3735, 0.9897, 0.5444], ["O", 0.094, 0.0801, 0.3584], ["Hf", 0.1528, 0.0893, 0.7277], ["O", 0.9836, 0.0184, 0.6748], ["O", 0.6954, 0.8093, 0.5133], ["Sc", 0.8497, 0.8187, 0.7164], ["O", 0.8968, 0.5465, 0.463], ["O", 0.3769, 0.979, 0.6621], ["O", 0.6422, 0.6189, 0.3654], ["O", 0.3141, 0.8327, 0.81], ["O", 0.6816, 0.0095, 0.8237], ["O", 0.9837, 0.1021, 0.2416], ["O", 0.5133, 0.7155, 0.4258], ["Hf", 0.3621, 0.6243, 0.5752], ["Hf", 0.639, 0.8424, 0.7909], ["Sc", 0.3309, 0.0768, 0.6055], ["O", 0.9594, 0.676, 0.3763], ["O", 0.5779, 0.4767, 0.7774], ["Sc", 0.9455, 0.0634, 0.3113], ["Sc", 0.3162, 0.5886, 0.4455], ["Hf", 0.2157, 0.2256, 0.4105], ["O", 0.7423, 0.9633, 0.4349], ["O", 0.2449, 0.1635, 0.6555], ["O", 0.5536, 0.8715, 0.3436], ["O", 0.2344, 0.3772, 0.8338], ["Hf", 0.3017, 0.6739, 0.7695], ["Sc", 0.3744, 0.8994, 0.3862], ["O", 0.6759, 0.2085, 0.4424], ["O", 0.4161, 0.1588, 0.4647], ["O", 0.6932, 0.3976, 0.664], ["Hf", 0.7789, 0.5915, 0.8103], ["Hf", 0.0263, 0.5966, 0.527], ["O", 0.0305, 0.1446, 0.7651], ["O", 0.9233, 0.0544, 0.5594], ["O", 0.7169, 0.2539, 0.5562], ["O", 0.8303, 0.7835, 0.6338], ["O", 0.6231, 0.5126, 0.553], ["O", 0.1637, 0.6134, 0.5847], ["O", 0.346, 0.4877, 0.5158], ["O", 0.9854, 0.6627, 0.805], ["O", 0.385, 0.7497, 0.6391], ["O", 0.8808, 0.257, 0.754], ["O", 0.0645, 0.9942, 0.4546], ["Hf", 0.7254, 0.7067, 0.5686], ["O", 0.4677, 0.955, 0.4528], ["Hf", 0.3931, 0.4611, 0.789], ["O", 0.4882, 0.249, 0.5624], ["O", 0.2455, 0.2441, 0.4868], ["O", 0.5799, 0.1344, 0.7546], ["Hf", 0.7189, 0.2062, 0.8091], ["Hf", 0.016, 0.8802, 0.388], ["O", 0.3061, 0.2896, 0.7446], ["Hf", 0.5597, 0.8586, 0.4828], ["Hf", 0.2285, 0.9751, 0.4904], ["O", 0.0869, 0.2989, 0.6828], ["O", 0.8571, 0.8727, 0.3379], ["Hf", 0.1427, 0.8516, 0.8032], ["Hf", 0.8331, 0.1929, 0.4132], ["O", 0.1267, 0.7797, 0.5027], ["Hf", 0.8099, 0.1439, 0.5784], ["O", 0.2464, 0.447, 0.6129], ["O", 0.2428, 0.6787, 0.3948], ["O", 0.5598, 0.7095, 0.5993], ["O", 0.1234, 0.8649, 0.6282], ["Hf", 0.4117, 0.9782, 0.7369], ["Sc", 0.4463, 0.3669, 0.5083], ["Hf", 0.0421, 0.5667, 0.4083], ["O", 0.3885, 0.2907, 0.3784], ["O", 0.1111, 0.5144, 0.4773], ["O", 0.9954, 0.3271, 0.5584], ["Hf", 0.7618, 0.5744, 0.4192], ["O", 0.2807, 0.0329, 0.7628], ["O", 0.0319, 0.8945, 0.7519], ["O", 0.9403, 0.3809, 0.3845], ["O", 0.9162, 0.8296, 0.5392], ["O", 0.6497, 0.0208, 0.5307], ["O", 0.4549, 0.6636, 0.8107], ["O", 0.828, 0.6259, 0.7264], ["O", 0.4881, 0.8354, 0.7345], ["Hf", 0.2972, 0.3639, 0.6724], ["O", 0.643, 0.2334, 0.873], ["Hf", 0.8874, 0.9602, 0.4885], ["O", 0.7858, 0.4156, 0.7897], ["O", 0.2074, 0.9163, 0.4071], ["O", 0.2103, 0.3939, 0.4185], ["H", 0.5529, 0.5415, 0.3617], ["H", 0.7771, 0.3995, 0.3521], ["H", 0.9985, 0.1297, 0.2063], ["H", 0.6006, 0.9574, 0.326], ["H", 0.6508, 0.3197, 0.8803], ["H", 0.0629, 0.9496, 0.8817], ["H", 0.7002, 0.5482, 0.916], ["H", 0.9221, 0.2877, 0.8906]]}, "structure_after_r2scan": {"lattice_angstrom": [[11.424, 0.0, 0.0], [-5.712, 9.894, 0.0], [0.0, 0.0, 25.994]], "sites_fractional": [["W", 0.0891, 0.7132, 0.0493], ["Se", 0.7558, 0.3792, 0.9857], ["Se", 0.7553, 0.3791, 0.114], ["W", 0.2562, 0.0457, 0.049], ["Se", 0.9222, 0.7125, 0.9851], ["Se", 0.9225, 0.713, 0.1138], ["W", 0.0892, 0.2132, 0.0492], ["Se", 0.7549, 0.879, 0.9849], ["Se", 0.7556, 0.8796, 0.1139], ["W", 0.2556, 0.5457, 0.0494], ["Se", 0.9214, 0.2127, 0.9857], ["Se", 0.9218, 0.2122, 0.1135], ["W", 0.422, 0.8793, 0.0494], ["Se", 0.0888, 0.546, 0.9851], ["Se", 0.0892, 0.5465, 0.1136], ["W", 0.4205, 0.3777, 0.0496], ["Se", 0.0886, 0.0458, 0.9851], ["Se", 0.0891, 0.0458, 0.113], ["W", 0.5887, 0.7139, 0.0497], ["Se", 0.2553, 0.3793, 0.9849], ["Se", 0.2549, 0.3789, 0.1138], ["W", 0.7544, 0.045, 0.0494], ["Se", 0.422, 0.7129, 0.9851], ["Se", 0.4217, 0.7126, 0.1138], ["W", 0.5889, 0.2123, 0.0494], ["Se", 0.2561, 0.879, 0.9848], ["Se", 0.2555, 0.8796, 0.1136], ["W", 0.756, 0.546, 0.0498], ["Se", 0.4228, 0.2126, 0.9847], ["Se", 0.4217, 0.2118, 0.1136], ["W", 0.9213, 0.8787, 0.0493], ["Se", 0.5873, 0.5461, 0.9865], ["Se", 0.5881, 0.5457, 0.1136], ["W", 0.9221, 0.3798, 0.0497], ["Se", 0.5883, 0.0457, 0.9848], ["Se", 0.5886, 0.0457, 0.1138], ["O", 0.1322, 0.4987, 0.7818], ["Hf", 0.5729, 0.1151, 0.5131], ["O", 0.3532, 0.5108, 0.7305], ["Hf", 0.5526, 0.2315, 0.4009], ["Hf", 0.0331, 0.9345, 0.6048], ["O", 0.2395, 0.7522, 0.7267], ["Hf", 0.9113, 0.1198, 0.7015], ["O", 0.8418, 0.0875, 0.3499], ["O", 0.7319, 0.5231, 0.883], ["O", 0.5046, 0.434, 0.6536], ["Hf", 0.7058, 0.811, 0.3795], ["Hf", 0.7105, 0.3833, 0.5923], ["O", 0.9376, 0.2568, 0.8553], ["O", 0.8561, 0.7728, 0.4335], ["Hf", 0.2273, 0.7428, 0.6505], ["O", 0.0694, 0.5454, 0.6754], ["O", 0.1984, 0.0289, 0.5571], ["Sc", 0.1513, 0.3245, 0.5026], ["O", 0.4993, 0.0727, 0.36], ["O", 0.4033, 0.7126, 0.5132], ["O", 0.1443, 0.9197, 0.8692], ["O", 0.7825, 0.7497, 0.8022], ["O", 0.6515, 0.6796, 0.7051], ["O", 0.7753, 0.9265, 0.7304], ["O", 0.8877, 0.2413, 0.647], ["Hf", 0.075, 0.4028, 0.6321], ["O", 0.9873, 0.1636, 0.4637], ["O", 0.6169, 0.4253, 0.4549], ["Hf", 0.6538, 0.4978, 0.7046], ["O", 0.9003, 0.5263, 0.5782], ["Hf", 0.077, 0.3027, 0.801], ["O", 0.729, 0.4005, 0.3695], ["Sc", 0.9721, 0.5146, 0.7477], ["Hf", 0.6053, 0.8086, 0.6688], ["O", 0.7456, 0.9904, 0.64], ["O", 0.3956, 0.9777, 0.5468], ["O", 0.1157, 0.0677, 0.359], ["Hf", 0.1756, 0.0776, 0.7297], ["O", 0.0054, 0.0065, 0.6767], ["O", 0.7165, 0.7967, 0.5155], ["Sc", 0.8718, 0.8069, 0.7187], ["O", 0.9198, 0.5358, 0.4652], ["O", 0.3978, 0.9651, 0.6646], ["O", 0.6665, 0.6113, 0.3677], ["O", 0.3342, 0.8215, 0.8118], ["O", 0.7028, 0.9961, 0.8261], ["O", 0.9963, 0.0845, 0.2404], ["O", 0.5366, 0.7059, 0.4271], ["Hf", 0.3831, 0.6122, 0.5778], ["Hf", 0.6597, 0.8293, 0.7934], ["Sc", 0.3522, 0.0644, 0.6081], ["O", 0.9823, 0.6645, 0.3789], ["O", 0.5989, 0.4642, 0.7793], ["Sc", 0.9671, 0.0484, 0.3113], ["Sc", 0.3397, 0.5768, 0.4471], ["Hf", 0.2352, 0.2113, 0.4128], ["O", 0.7637, 0.9522, 0.4378], ["O", 0.2665, 0.1528, 0.6575], ["O", 0.5724, 0.8616, 0.3465], ["O", 0.2533, 0.3639, 0.8355], ["Hf", 0.322, 0.661, 0.7728], ["Sc", 0.3972, 0.8875, 0.3881], ["O", 0.6987, 0.1953, 0.4452], ["O", 0.4414, 0.1492, 0.4676], ["O", 0.7157, 0.388, 0.6662], ["Hf", 0.7989, 0.5775, 0.8134], ["Hf", 0.0496, 0.586, 0.5286], ["O", 0.0523, 0.1328, 0.7664], ["O", 0.9453, 0.041, 0.5615], ["O", 0.7381, 0.2398, 0.5595], ["O", 0.8519, 0.7705, 0.6364], ["O", 0.6483, 0.502, 0.5556], ["O", 0.1868, 0.6028, 0.5864], ["O", 0.3672, 0.4743, 0.5183], ["O", 0.006, 0.6537, 0.8082], ["O", 0.4054, 0.7362, 0.6421], ["O", 0.9006, 0.2436, 0.7556], ["O", 0.0879, 0.9848, 0.456], ["Hf", 0.7457, 0.6954, 0.5714], ["O", 0.487, 0.9417, 0.4554], ["Hf", 0.4137, 0.4474, 0.7919], ["O", 0.5106, 0.2377, 0.5648], ["O", 0.268, 0.2304, 0.4887], ["O", 0.6024, 0.1195, 0.7556], ["Hf", 0.7401, 0.1928, 0.8105], ["Hf", 0.0389, 0.8694, 0.3898], ["O", 0.3269, 0.2771, 0.7469], ["Hf", 0.5811, 0.8465, 0.4849], ["Hf", 0.253, 0.965, 0.4923], ["O", 0.1081, 0.2893, 0.6855], ["O", 0.8795, 0.8596, 0.3394], ["Hf", 0.1636, 0.8426, 0.8062], ["Hf", 0.8542, 0.1776, 0.4152], ["O", 0.1488, 0.7695, 0.5047], ["Hf", 0.8319, 0.1308, 0.5805], ["O", 0.2672, 0.4345, 0.6148], ["O", 0.264, 0.6666, 0.3978], ["O", 0.5808, 0.6984, 0.6017], ["O", 0.1465, 0.8553, 0.6309], ["Hf", 0.4321, 0.9639, 0.7396], ["Sc", 0.469, 0.3546, 0.5105], ["Hf", 0.0633, 0.5526, 0.4106], ["O", 0.4092, 0.2758, 0.3821], ["O", 0.1335, 0.5026, 0.4794], ["O", 0.0178, 0.3129, 0.5603], ["Hf", 0.7851, 0.5651, 0.4209], ["O", 0.3021, 0.0204, 0.7649], ["O", 0.0534, 0.8825, 0.7539], ["O", 0.9623, 0.3661, 0.3872], ["O", 0.9372, 0.8163, 0.5414], ["O", 0.672, 0.0081, 0.5329], ["O", 0.4748, 0.6498, 0.8133], ["O", 0.8492, 0.6143, 0.7291], ["O", 0.5092, 0.8221, 0.7373], ["Hf", 0.3173, 0.3526, 0.6749], ["O", 0.6567, 0.2211, 0.8717], ["Hf", 0.9094, 0.9463, 0.4906], ["O", 0.8094, 0.4046, 0.7915], ["O", 0.2315, 0.9076, 0.4093], ["O", 0.2327, 0.3811, 0.421], ["H", 0.5761, 0.5351, 0.3641], ["H", 0.7981, 0.3914, 0.3516], ["H", 0.0132, 0.0978, 0.2043], ["H", 0.618, 0.9465, 0.3279], ["H", 0.6685, 0.3076, 0.8819], ["H", 0.0932, 0.9548, 0.8855], ["H", 0.6893, 0.5395, 0.9119], ["H", 0.936, 0.2493, 0.8924]]}, "definitions": "The barrier for holes is the channel's valence edge less the insulator's, and that for electrons is the insulator's conduction edge less the channel's. By our own rule, the glass's valence edge passes over one filled level for every 20 anions, which in oxides usually puts it 0.2 to 0.7 eV under the highest, and with nitrogen can put it further. Its conduction edge passes over up to as many empty levels that are spread over fewer than ten atoms.", "run_times": ["r²SCAN and HSE06 on the channel in our DFT code, 2 runs (3 to 12 atoms): 24 to 45 s each on 16 vCPUs (AMD EPYC, Intel Xeon).", "melt, quench and vibrations of the glass with PET-MAD, 6 runs (87 atoms): 2,039 to 2,196 s each on 4 vCPUs (AMD EPYC).", "r²SCAN relaxation of the glass in our DFT code, 6 runs (87 atoms): 123 to 295 s each on 16 vCPUs (AMD EPYC, Intel Xeon).", "levels of the glass in our DFT code, once with HSE06 and twice with dielectric-dependent PBE0, 6 runs (87 atoms): 292 to 955 s each on 16 vCPUs (AMD EPYC, Intel Xeon).", "melt and quench of the film with PET-MAD, 16 runs (128 atoms): 948 to 3,147 s each on 4 vCPUs (AMD EPYC, Intel Xeon).", "relaxation of the sheet on the film with PET-MAD and D3, 16 runs (164 atoms): 314 to 752 s each on 4 vCPUs (AMD EPYC, Intel Xeon).", "r²SCAN+rVV10 relaxation of the stack in our DFT code, 16 runs (164 atoms): 110 to 326 s each on 16 vCPUs (AMD EPYC, Intel Xeon)."]}